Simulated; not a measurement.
{"formula": "IrBiSb", "space_group": "P2_1/c", "property": "plasma frequency and Fermi velocity", "method": {"name": "r²SCAN", "program": "The DFT code and BoltzTraP2 26.3.1", "known_error": "In our tests on 28 metals, its plasma frequencies missed the measured ones by 13% in the median and were mostly too high, most of all in the magnets Fe and FeSn, at 1.7 and 2.6 times the measured."}, "notes": ["BoltzTraP2 interpolated the bands from 1456 irreducible k-points. The sums over the Fermi surface are at 300 K, without spin–orbit coupling. The plasma frequency is Drude's, unscreened. All electrons are taken to have one mean free path λ, which isn't calculated. Correlations that make electrons heavier are left out.", "The remaining notes are on the crystal's structure and ground state.", "The crystal lies 73 meV per atom above another structure of this formula, one from Alexandria in space group P2_1/c too but with its atoms arranged differently."], "caution": "Some of these results are doubtful; see the notes after them.", "structure": {"cell": {"a": 6.6, "b": 5.805, "c": 7.591, "beta": 96.49}, "sites": [["Ir", "4e", 0.214, 0.0007, 0.116], ["Bi", "4e", 0.4345, 0.731, 0.8992], ["Sb", "4e", 0.0628, 0.1861, 0.3891]], "relaxed_in": "r²SCAN", "starting_structure": "a calculated one from the Alexandria database"}, "values": {"plasma_frequency_eV": 1.28, "rms_fermi_velocity_1e5_m_per_s": 3.34, "resistivity_times_mean_free_path_1e-16_ohm_m2": 115, "lowest_plasma_frequency_eV": 1.03, "highest_plasma_frequency_eV": 1.5, "resistivity_times_mean_free_path_along_best_axis_1e-16_ohm_m2": 99.1, "resistivity_times_mean_free_path_along_worst_axis_1e-16_ohm_m2": 136}, "ground_state": {"method": "r²SCAN", "program": "dft", "energy_above_hull_meV_per_atom": 73, "magnetic_order": "none"}, "notes_on_the_results": {"notes": ["The plasma frequency is 1.50 eV along b, 1.28 at 14° from a and 1.03 at 14° from the normal to the ab plane, with a root mean square of 1.28. On their own k-mesh, these sums have 0.14 states per eV and atom at the Fermi level.", "The resistivity times λ is 99.1 × 10⁻¹⁶ Ω m² along b, 115 along a and 136 normal to the ab plane, with a harmonic mean of 115.", "In this method it has few carriers, whose number rests on a slight overlap of the bands, so these figures are only rough."]}, "run_times": {"this_property": ["r²SCAN single point with band energies, 8 runs (12 atoms, 160 k-points): from 8 s (bands at 207 k-points) to 51 s (bands at 728 k-points) on 16 vCPUs, summing to 4.9 min.", "BoltzTraP2, band interpolation and Boltzmann transport, 4 runs (12 atoms): from 2 s (5 bands, 77 irreducible k-points) to 8 s (6 bands, 1,456 irreducible k-points) on 4 vCPUs (Intel Xeon), summing to 15 s.", "Together these used 79 vCPU-minutes."]}}